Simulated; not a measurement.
{"formula": "NbPdPt6", "space_group": "Fmmm", "property": "relaxed structure and formation energy", "method": {"name": "r²SCAN", "program": "our DFT code", "known_error": "On alloys and other crystals with few anions or none in our tests, it missed measured formation enthalpies by 0.05 eV per atom and volumes by 1.5% on average. Its competing phases and elements may have used any of our builds. Put on one zero, their energies agreed within 0.13 meV per atom in nine of ten, but about one magnetic run in fifty ended in another state."}, "notes": ["A learned potential took the relaxation's first steps, and DFT finished it. No distortion of lower symmetry was looked for, except any that an order of spins or orbitals brings, so the crystal may be unstable against one.", "The values with spin–orbit coupling rest on a further run, with no atom moved. All the others leave it out. In our tests on six compounds, our DFT code and VASP differed by 0.01 eV per atom on average in the coupling's effect on the formation energy.", "The hull is built from a list of measured and predicted phases of these elements, in the same method. Most of those were relaxed by a learned potential and then loosely by DFT, which in a few left the potential's cell as it was.", "In our tests the cohesive energies of 22 transition metals missed by 0.4 eV per atom on average, and a compound carries its elements' errors in proportion.", "The states at the Fermi level are averaged over about 0.1 eV.", "A label such as Pt1 counts that element's sites, in the structure's order.", "The formation energy is relative to bcc Nb, fcc Pd (ferromagnetic in r²SCAN, unlike the real metal; the moments lower that metal by about 10 meV per Pd atom) and fcc Pt.", "Our list of phases has no other structure of this formula, so none was compared."], "structure": {"cell": {"a": 5.57, "b": 7.92, "c": 11.176}, "sites": [["Nb", "4a", 0, 0, 0], ["Pd", "4b", 0, 0, 0.5], ["Pt", "8i", 0, 0, 0.2472], ["Pt", "16j", 0.25, 0.25, 0.1237]], "relaxed_in": "r²SCAN", "before_relaxation": {"source": "a calculated one from the Alexandria database", "space_group": "Fmmm", "cell": {"a": 5.633, "b": 7.953, "c": 11.268}, "sites": [["Nb", "4a", 0, 0, 0], ["Pd", "4b", 0, 0, 0.5], ["Pt", "8i", 0, 0, 0.2475], ["Pt", "16j", 0.25, 0.25, 0.1238]]}}, "values": {"formation_energy_eV_per_atom": -0.388, "energy_above_hull_meV_per_atom": 47, "cohesive_energy_eV_per_atom": 5.96, "band_gap_eV": 0.0, "states_at_fermi_level_per_eV_per_atom": 0.64, "unenhanced_sommerfeld_coefficient_mJ_per_K2_per_mol_of_atoms": 1.52, "density_g_per_cm3": 18.45, "volume_Å3_per_atom": 15.41, "magnetic_order": "none", "formation_energy_with_spin_orbit_eV_per_atom": -0.374, "band_gap_with_spin_orbit_eV": 0.0, "states_at_fermi_level_with_spin_orbit_per_eV_per_atom": 0.63, "dimensions_of_bonding": 3, "is_polar": false, "nearest_neighbours_Å": {"Nb–Pt": 2.76, "Pt–Pt": 2.77, "Nb–Pd": 2.79}, "neighbours": {"Nb": "10 Pt (2 at 2.76 and 8 at 2.79 Å) and 2 Pd at 2.79 Å [cuboctahedron]", "Pd": "2 Nb at 2.79 Å and 10 Pt (8 at 2.79 and 2 at 2.83 Å) [cuboctahedron]", "Pt1": "1 Nb at 2.76 Å, 10 Pt (6 at 2.79 and 4 at 2.82 Å) and 1 Pd at 2.83 Å [cuboctahedron]", "Pt2": "8 Pt (1 at 2.77, 4 at 2.79 and 3 at 2.82 Å), 2 Nb at 2.79 Å and 2 Pd at 2.79 Å [cuboctahedron]"}, "lowest_mixture_of_other_formulas": [{"formula": "NbPt8", "space_group": "I4/mmm", "share_of_atoms": 0.619, "formation_energy_eV_per_atom": -0.415, "structure_is_by_analogy": true}, {"formula": "NbPd4Pt4", "space_group": "I4/mmm", "share_of_atoms": 0.281, "formation_energy_eV_per_atom": -0.375, "structure_is_from": "Alexandria"}, {"formula": "NbPt3", "space_group": "Pmmn", "share_of_atoms": 0.1, "formation_energy_eV_per_atom": -0.724, "structure_is_from": "the Materials Project"}], "energy_above_that_mixture_meV_per_atom": 47}, "notes_on_the_results": {"notes": ["No lower state came from starting with parallel spins."]}, "run_times": {"relaxation_and_ground_state": ["The learned potential PET-MAD, first guess at the structure, which DFT may not use (8 atoms): 13 s on 4 vCPUs (AMD EPYC).", "Our DFT code, r²SCAN single point, 5 runs (8 atoms): from 11 s (320 k-points, light settings) to 22 s (800 k-points) on 4 vCPUs (AMD EPYC), summing to 82 s.", "Our DFT code, r²SCAN relaxation (8 atoms, 360 k-points, 5 steps): 9 s on 16 vCPUs (AMD EPYC).", "Our DFT code, r²SCAN single point with band energies (8 atoms, 384 k-points, bands at 298 k-points): 13 s on 16 vCPUs (AMD EPYC).", "Our DFT code, r²SCAN single point with density of states (8 atoms, 189 k-points, 1,512-point k-mesh for the density of states): 11 s on 16 vCPUs (AMD EPYC).", "Our DFT code, r²SCAN+SOC single point with density of states (8 atoms, 189 k-points, 1,512-point k-mesh for the density of states): 31 s on 16 vCPUs (AMD EPYC).", "Together these used 23 vCPU-minutes."]}}